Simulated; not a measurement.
{"formula": "YFeAl4", "space_group": "P2_1/m", "property": "altermagnetism and spin splitting", "method": {"name": "r²SCAN", "program": "dft", "known_error": "Its classing of a given order agreed with a second analysis for all 137 antiferromagnets in our tests, so it is as sure as the calculated order and structure."}, "notes": ["The remaining notes are on the crystal's structure and ground state.", "r²SCAN puts the magnetic metals Cr, Fe and Co too low in energy beside many of their compounds, so one that has been made can seem unstable, most of all where that element is among its competing phases.", "r²SCAN can give a metal moments that are too large, or that the real one lacks, and can choose the wrong order."], "caution": "The crystal's structure or ground state is in some doubt; see the notes after the results.", "values": {"is_altermagnet": false, "largest_spin_moment_within_a_sphere_μB": 1.86}, "structure": {"cell": {"a": 4.107, "b": 6.486, "c": 8.064, "beta": 103.5}, "sites": [["Y", "2e", 0.3923, 0.25, 0.7617], ["Fe", "2e", 0.6913, 0.25, 0.4522], ["Al", "2a", 0, 0, 0], ["Al", "2e", 0.5716, 0.25, 0.1536], ["Al", "4f", 0.1639, 0.0531, 0.3708]], "relaxed_in": "r²SCAN", "starting_structure": "a calculated one from the Alexandria database"}, "ground_state": {"method": "r²SCAN", "program": "dft", "energy_above_hull_meV_per_atom": 98, "magnetic_order": "antiferromagnetic"}, "notes_on_the_results": {"notes": ["In the calculated order, spins are parallel out to 3.76 Å, and opposed in all of the Fe–Fe pairs at 4.08 Å and in all at 4.11 Å. The real crystal's pattern can be another.", "It isn't an altermagnet, since a translation takes one spin's atoms to the other's, which makes the two spins' bands the same at every k-point. None of the orders that were searched is one.", "The remaining notes are on the crystal's structure and ground state.", "The crystal's relaxation began in space group Cmcm with 12 atoms in the primitive cell, and didn't keep that symmetry.", "Another structure of this formula, one from Alexandria in space group Pmma, lies 56 meV per atom below the crystal.", "Against the structure on which the magnetic orders were first compared, the lowest one's relaxation strains the crystal by up to 3.0% and shifts atoms by up to 0.15 Å."]}}